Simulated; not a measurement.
{"formula": "ZrS3", "space_group": "Cmcm", "property": "point defect", "of": {"defect": "F on S's site", "site": ["S", "4c", 0, 0.7233, 0.25]}, "method": {"name": "DD-RSH-CAM supercell at one k-point, with the atoms held where r²SCAN+rVV10 left them after a search in PBEsol, and corrected for its size", "program": "VASP 6.6.1, with our DFT code for the band gap and the permittivities, and pydefect 0.10.1 for the correction", "known_error": "Seventeen donors' levels were 0.19 eV from measured ones on average, but the six deeper than 0.1 eV were 0.4 off and the worst 1.7."}, "notes": ["Charges from +1 to −1 were calculated, in a supercell of 48 atoms whose images lie 10.1 Å apart. There, at one mean-value k-point, away from Γ, VASP relaxed twelve defect structures with PBEsol, and then, with r²SCAN+rVV10, the best at each charge that the defect held. A relaxation stops, often at its first step in the second functional, once it is predicted to gain under 4 meV more in the first or 8 meV in the second, and that gain is counted. One that runs out of steps may have up to 50 meV left. The size correction (after Kumagai and Oba) uses a static permittivity of 5.6 to 15.1 by axis. Of two sites it is on the one that is lowest at a charge of +1, by 0.83 eV in PBEsol. Its other charges were started only there, and on another site its levels may differ.", "VASP then ran DD-RSH-CAM on three of the defect's structures and on the perfect cell, with the atoms held. Those are the states that were stable in r²SCAN or might become so, and the hybrid hasn't tested any other charge. The valence-band top is the perfect cell's highest level, moved by r²SCAN's step from its k-point to the true top, and the gap of 2.1 eV is DD-RSH-CAM's by our DFT code. DD-RSH-CAM's share of exact exchange falls from 100% at short range to 15% at long range, which is the inverse of the crystal's electronic permittivity, and is half way between at 0.4 Å. Where a band edge is made of d levels whose shell isn't full, DD-RSH-CAM's gap can be far too wide: by 1 to 3 eV in the monoxides from MnO to NiO (Liu et al., 2020, J. Phys.: Condens. Matter 32, 015502). In our tests it is 0.7 eV too wide in TiO₂, whose shell is empty, and in LiCoO₂, whose cobalt has no moment, it is 6.5 eV where HSE06 gives 4.2.", "Only the nearest neighbours are listed, so longer bonds may be left out.", "The remaining notes are on the crystal's structure and ground state.", "The gap in r²SCAN+rVV10 is typically 20 to 30% too narrow, by our tests."], "caution": "Some of these results are doubtful; see the notes after them.", "values": {"host_band_gap_eV": 2.1, "stable_charges": [1, -1], "transition_levels": [{"charges": "+1/-1", "above_valence_band_eV": 1.8, "below_conduction_band_eV": 0.3}]}, "structure": {"cell": {"a": 5.144, "b": 18.237, "c": 3.637}, "sites": [["Zr", "4c", 0, 0.1742, 0.25], ["S", "4c", 0, 0.7233, 0.25], ["S", "8g", 0.2015, 0.9118, 0.25]], "relaxed_in": "r²SCAN+rVV10", "starting_structure": "a calculated one from the Alexandria database"}, "ground_state": {"method": "r²SCAN+rVV10", "program": "our DFT code", "energy_above_hull_meV_per_atom": 7, "magnetic_order": "none"}, "notes_on_the_results": {"notes": ["As the Fermi level rises through the gap, the defect's charge goes from +1 to −1. (+1/−1) lies 1.80 eV above the valence-band top and 0.30 eV below the conduction-band bottom. It takes more than one electron at once (negative U), and there the charge 0 lies 0.17 eV higher by a hydrogen-like estimate.", "Counting from the valence-band top, the study from r²SCAN+rVV10's energies, in HSE06's gap of 1.8 eV, has (+1/−1) at 1.47 eV. That puts (+1/−1) 0.35 eV below HSE06's conduction-band bottom.", "At a charge of +1, it has 2 Zr at 2.25 Å, where S had 4 Zr at 2.61 to 2.72 Å (of which 2 Zr are now 3.00 to 3.11 Å away), and lies 0.5 Å off the site. At a charge of −1, it has 2 Zr at 2.22 Å, where S had 4 Zr at 2.61 to 2.72 Å (of which 2 Zr are now 3.00 to 3.21 Å away), and lies 0.5 Å off the site.", "At a charge of −1, DD-RSH-CAM leaves a force of 0.8 eV/Å, net of any in the perfect cell, on an atom, so that state might gain up to some tenths of an eV by relaxing.", "At a charge of −1 the extra electrons spread widely from each of the search's usual starting structures that settled in PBEsol, whose conduction band lies too low. So four distorted starting structures were relaxed again at a k-point where that band lies 0.46 eV higher. The lowest structure that kept those electrons localised was relaxed in r²SCAN+rVV10 at the usual k-point, and kept them there too.", "The remaining notes are on the crystal's structure and ground state.", "The crystal lies 7 meV per atom above another structure of this formula, one from the Materials Project in space group P2_1/m."]}, "run_times": {"this_property": ["Our DFT code, r²SCAN DFPT permittivity and Born charges with their ground state (8 atoms, 120 k-points, further k-points of its own for the field's response): 16 s on 16 vCPUs (AMD EPYC).", "Our DFT code, RPA@r²SCAN dielectric matrix at one q-point with its ground state (8 atoms, 9 k-points, 712 empty bands, 150 eV screening cutoff): 11 s on 16 vCPUs (AMD EPYC).", "Our DFT code, DD-RSH-CAM single point (8 atoms, 96 k-points): 30 s on 16 vCPUs (AMD EPYC).", "Our DFT code, DD-RSH-CAM's screened stand-in single point with band energies (8 atoms, 96 k-points, bands at 1 k-point): 50 s on 16 vCPUs (AMD EPYC).", "Our DFT code, r²SCAN single point, 2 runs (8 atoms): 4 s (60 k-points) and 17 s (200 k-points) on 4 vCPUs.", "Our DFT code, r²SCAN single point with band energies, 2 runs (8 atoms, 60 k-points): 6 s (bands at 4 k-points) and 22 s (bands at 83 k-points) on 4 vCPUs.", "Our DFT code, HSE06 single point with band energies (8 atoms, 96 k-points, bands at 1 k-point): 38 s on 16 vCPUs (AMD EPYC).", "Our DFT code, r²SCAN single point with band energies (8 atoms, 140 k-points, bands at 4 k-points): 6 s on 4 vCPUs (AMD EPYC).", "Our DFT code, r²SCAN DFPT Γ-point phonons, permittivity and Born charges with their ground state (8 atoms, 120 k-points, further k-points of its own for the field's response): 26 s on 16 vCPUs (AMD EPYC).", "pydefect, finite-size charge corrections, 14 runs: 2 s each on 4 vCPUs, summing to 28 s.", "Its runs, timed or not, include those on the perfect crystal, and the semilocal search for the defect's structures."]}}